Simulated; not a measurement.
{"formula": "Sr2AuZn3Ge4", "space_group": "P-4m2", "property": "relaxed structure and formation energy", "method": {"name": "r²SCAN", "program": "dft", "known_error": "On alloys and other crystals with few anions or none in our tests, it missed measured formation enthalpies by 0.05 eV per atom and volumes by 1.5% on average. Its competing phases and elements may have used any of our builds. Put on one zero, their energies agreed within 0.13 meV per atom in nine of ten, but about one magnetic run in fifty ended in another state."}, "notes": ["A learned potential took the relaxation's first steps, and DFT finished it. No distortion of lower symmetry was looked for, except any that an order of spins or orbitals brings, so the crystal may be unstable against one.", "The values with spin–orbit coupling rest on a further run, with no atom moved. All the others leave it out.", "The hull is built from a list of measured and predicted phases of these elements, in the same method. Most of those were relaxed by a learned potential and then loosely by DFT, which in a few left the potential's cell as it was.", "In our tests the cohesive energies of 22 transition metals missed by 0.4 eV per atom on average, and a compound carries its elements' errors in proportion.", "The states at the Fermi level are averaged over about 0.1 eV.", "A label such as Zn1 counts that element's sites, in the structure's order.", "The formation energy is relative to fcc Sr (ferromagnetic in r²SCAN, unlike the real metal; the moments lower that metal by about 8 meV per Sr atom), fcc Au, hcp Zn and diamond Ge.", "Our list of phases has no other structure of this formula, so none was compared."], "values": {"formation_energy_eV_per_atom": -0.429, "energy_above_hull_meV_per_atom": 33, "cohesive_energy_eV_per_atom": 3.12, "band_gap_eV": 0.0, "states_at_fermi_level_per_eV_per_atom": 0.29, "unenhanced_sommerfeld_coefficient_mJ_per_K2_per_mol_of_atoms": 0.69, "density_g_per_cm3": 6.96, "volume_Å3_per_atom": 20.49, "magnetic_order": "none", "formation_energy_with_spin_orbit_eV_per_atom": -0.433, "band_gap_with_spin_orbit_eV": 0.0, "states_at_fermi_level_with_spin_orbit_per_eV_per_atom": 0.3, "dimensions_of_bonding": 3, "is_polar": false, "nearest_neighbours_Å": {"Zn–Ge": 2.48, "Au–Ge": 2.63, "Sr–Ge": 3.33}, "neighbours": {"Sr": "8 Ge (4 at 3.33 and 4 at 3.45 Å), 6 Zn (4 at 3.35 and 2 at 3.44 Å) and 2 Au at 3.44 Å [1 more Ge at 4.09 Å]", "Au": "4 Ge at 2.63 Å, 4 Zn at 3.10 Å and 4 Sr at 3.44 Å", "Zn1": "4 Ge at 2.63 Å, 4 Au at 3.10 Å and 4 Sr at 3.44 Å", "Zn2": "5 Ge (1 at 2.48 and 4 at 2.60 Å) and 4 Sr at 3.35 Å", "Ge1 and Ge2": "4 Zn at 2.60 Å, 4 Ge at 3.10 Å and 4 Sr at 3.45 Å [distorted cuboctahedron]", "Ge3": "3 Zn (1 at 2.48 and 2 at 2.63 Å), 2 Au at 2.63 Å and 4 Sr at 3.33 Å"}, "lowest_mixture_of_other_formulas": [{"formula": "SrZn2Ge2", "space_group": "I4/mmm", "share_of_atoms": 0.457, "formation_energy_eV_per_atom": -0.42, "structure_is_from": "the Materials Project"}, {"formula": "Sr2AuGe3", "space_group": "Fmmm", "share_of_atoms": 0.287, "formation_energy_eV_per_atom": -0.722, "structure_is_from": "OQMD"}, {"formula": "SrAu4Zn9", "space_group": "I4/mcm", "share_of_atoms": 0.183, "formation_energy_eV_per_atom": -0.346, "structure_is_by_analogy": true}, {"formula": "Ge", "share_of_atoms": 0.074}], "energy_above_that_mixture_meV_per_atom": 33}, "structure": {"cell": {"a": 4.389, "c": 10.64}, "sites": [["Sr", "2g", 0, 0.5, 0.2492], ["Au", "1a", 0, 0, 0], ["Zn", "1b", 0.5, 0.5, 0], ["Zn", "2g", 0, 0.5, 0.6314], ["Ge", "1c", 0.5, 0.5, 0.5], ["Ge", "1d", 0, 0, 0.5], ["Ge", "2g", 0, 0.5, 0.8646]], "relaxed_in": "r²SCAN", "before_relaxation": {"source": "a calculated one from the Alexandria database", "space_group": "P-4m2", "cell": {"a": 4.447, "c": 10.716}, "sites": [["Sr", "2g", 0, 0.5, 0.247], ["Au", "1a", 0, 0, 0], ["Zn", "1b", 0.5, 0.5, 0], ["Zn", "2g", 0, 0.5, 0.6323], ["Ge", "1c", 0.5, 0.5, 0.5], ["Ge", "1d", 0, 0, 0.5], ["Ge", "2g", 0, 0.5, 0.8658]]}}, "notes_on_the_results": {"notes": ["No lower state came from starting with parallel spins."]}, "run_times": {"relaxation_and_ground_state": ["The learned potential PET-MAD, first guess at the structure, which DFT may not use (10 atoms): 9 s on 4 vCPUs (Intel Xeon).", "r²SCAN single point, 5 runs (10 atoms): from 14 s (192 k-points, light settings) to 22 s (192 k-points, spin-polarised, light settings) on 4 vCPUs (AMD EPYC), summing to 90 s.", "r²SCAN relaxation (10 atoms, 196 k-points, 4 steps): 10 s on 16 vCPUs (AMD EPYC).", "r²SCAN single point with band energies (10 atoms, 256 k-points, bands at 121 k-points): 17 s on 16 vCPUs (AMD EPYC).", "r²SCAN single point with density of states (10 atoms, 147 k-points, 1,176-point k-mesh for the density of states): 14 s on 16 vCPUs (AMD EPYC).", "r²SCAN+SOC single point with density of states (10 atoms, 147 k-points, 1,176-point k-mesh for the density of states): 40 s on 16 vCPUs (AMD EPYC).", "Together these used 28 vCPU-minutes."]}}